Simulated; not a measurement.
{"formula": "EuZnSn", "space_group": "Pnma", "property": "Mössbauer parameters", "of": {"nucleus": "119Sn"}, "method": {"name": "r²SCAN", "program": "dft", "known_error": "In our tests its isomer shifts missed 27 measured ones by 0.12 mm/s on average, and its splittings were typically a quarter off, and too large for tin(II)."}, "notes": ["The parameters are for atoms at rest. Velocities are for the γ ray of 23.87 keV. The splitting has the sign of eQVzz, for the excited level's tabulated quadrupole moment Q of −132 mb (Stone, IAEA, INDC(NDS)-0833, 2021).", "The hyperfine field rests on the calculated magnetic order, leaves out its orbital and dipolar parts, and isn't given as a value. At Sb in Pd₂MnSb it was 15% too large (Phys. Rev. C 13, OSTI 7362589).", "The isomer shift is against CaSnO₃ or SnO₂, from the density at the nucleus by a straight line that is fitted to the measured shifts of 27 sites. How well it ranks similar crystals hasn't been tested.", "Spin–orbit coupling is left out, which can move the gradients at and beside Eu and Sn. In our tests it moved some heavy elements' by next to nothing, and Bi's in Bi₂Se₃ by over half.", "The gradients are those of the magnetic state, whose order, uneven filling of the orbitals or slight distortion can give a site a gradient or an asymmetry that the structure's symmetry forbids.", "The remaining notes are on the crystal's structure and ground state.", "A real form can lie above another if it is made at high pressure or temperature. DFT can also misrank two forms, as r²SCAN puts rutile above anatase, and hcp Co above bcc.", "r²SCAN puts Eu's filled 4f levels too high, which narrows the gap of a compound of divalent Eu or closes it, and its volume can be 5% too small.", "r²SCAN can choose the wrong magnetic order in a metal."], "caution": "The crystal's structure or ground state is in some doubt; see the notes after the results.", "values": {"sites": {"Sn": {"isomer_shift_mm_per_s": 1.8, "quadrupole_splitting_mm_per_s": 0.45, "Vzz_1e21_V_per_m2": -5.18, "asymmetry": 0.59, "Vzz_axis": "at 77° to its shortest bond (to Zn)", "contact_hyperfine_field_T": null}}}, "structure": {"cell": {"a": 7.793, "b": 4.737, "c": 8.072}, "sites": [["Eu", "4c", 0.0031, 0.25, 0.2136], ["Zn", "4c", 0.3203, 0.25, 0.9168], ["Sn", "4c", 0.2113, 0.25, 0.5904]], "relaxed_in": "r²SCAN", "starting_structure": "a calculated one from the Materials Project"}, "measured": ["The measured isomer shift of its Eu atoms is −10.9 mm/s, against EuF₃, by Mössbauer spectroscopy (Ernet et al., Journal of Materials Chemistry, 1997)."], "ground_state": {"method": "r²SCAN", "program": "dft", "energy_above_hull_meV_per_atom": 8, "magnetic_order": "ferromagnetic"}, "notes_on_the_results": {"notes": ["At Sn the calculation gives a contact hyperfine field of −22.2 T, counted as positive along the crystal's net spin moment.", "By Löwdin's projections, Sn's valence shell holds 1.39 s and 3.46 p electrons, of which the p orbital along the axis of Vzz holds 1.18 electrons, and the two across it 1.14 each on average. These counts move charge from anions to cations, so they compare only between sites with like neighbours, and to about 0.03 electron. In our tests an imbalance of under 0.2 electron followed the gradient poorly. In a few test crystals an s electron was worth about +3.6 mm/s of shift, and a p electron −0.4.", "The remaining notes are on the crystal's structure and ground state.", "The crystal lies 8 meV per atom above another structure of this formula, one built by analogy with a form of CaZnSn, in space group P6_3mc.", "Spin–orbit coupling takes the ground state's density of states at the Fermi level from 0.30 to 0.48 per eV per atom."]}, "run_times": {"this_property": ["r²SCAN single point with electric field gradients, 2 runs (12 atoms, spin-polarised): 49 s (300 k-points) and 89 s (648 k-points) on 16 vCPUs (AMD EPYC).", "r²SCAN single point (12 atoms, 384 k-points, spin-polarised): 72 s on 16 vCPUs (AMD EPYC).", "Together these used 56 vCPU-minutes."]}}